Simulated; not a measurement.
{"formula": "Ca2TaVO6", "space_group": "P-1", "property": "band gap", "method": {"name": "HSE06, without phonons or spin–orbit coupling, but for the values that name the coupling", "program": "dft", "known_error": "In our tests on seven magnetic oxides of Ti or V, HSE06's gap was 0.9 to 2.2 eV wider than the measured one."}, "notes": ["Whether the gap is direct is judged in the zone of the magnetic cell, which is twice as large as the crystal's primitive cell and folds its bands.", "Excitations within a partly filled d shell can absorb light far below this gap.", "That is with the moments along c, and is only an estimate, since a magnet's band edges may be other states in the two methods.", "The remaining notes are on the crystal's structure and ground state.", "r²SCAN+U can choose the wrong magnetic order, or give one to a crystal that really has none.", "With a U, an order of the d orbitals can distort a crystal far more than it really does."], "values": {"band_gap_eV": 2.72, "gap_type": "indirect", "least_direct_gap_eV": 2.88, "band_gap_with_spin_orbit_eV": 2.72, "sizes_of_the_largest_moments_within_atomic_spheres_μB": {"V": 1.52}}, "structure": {"cell": {"a": 5.434, "b": 5.595, "c": 7.693, "alpha": 90.08, "beta": 90.12, "gamma": 90.15}, "sites": [["Ca", "2i", 0.0089, 0.5409, 0.2499], ["Ca", "2i", 0.4867, 0.0611, 0.2505], ["Ta", "1a", 0, 0, 0], ["Ta", "1b", 0, 0, 0.5], ["V", "1e", 0.5, 0.5, 0], ["V", "1h", 0.5, 0.5, 0.5], ["O", "2i", 0.0928, 0.0279, 0.7502], ["O", "2i", 0.1965, 0.2865, 0.0489], ["O", "2i", 0.1995, 0.2899, 0.4537], ["O", "2i", 0.289, 0.802, 0.4545], ["O", "2i", 0.2917, 0.7982, 0.0446], ["O", "2i", 0.4172, 0.5239, 0.75]], "relaxed_in": "r²SCAN+U (U = 1 eV on V)", "starting_structure": "a calculated one from the Materials Project"}, "ground_state": {"method": "r²SCAN+U", "program": "dft", "energy_above_hull_meV_per_atom": 14, "band_gap_eV": 1.35, "band_gap_with_spin_orbit_eV": 1.34, "magnetic_order": "antiferromagnetic"}, "notes_on_the_results": {"notes": ["Spin–orbit coupling doesn't change the gap in r²SCAN+U on this structure, and so is taken not to change HSE06's.", "The remaining notes are on the crystal's structure and ground state.", "The crystal's structure is within 0.1 Å of space group P2_1/m.", "The crystal's relaxation began in space group P2_1/m with 20 atoms in the primitive cell, and didn't keep that symmetry.", "The crystal lies 14 meV per atom above another structure of this formula, one from Alexandria in space group P2_1/c."]}, "run_times": {"this_property": ["HSE06 single point with band energies (40 atoms, 18 k-points, bands at 9 k-points, spin-polarised): 3.5 min on 32 vCPUs (Intel Xeon)."]}}